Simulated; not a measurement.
{"material": "amorphous La₂Si₂O₇", "defect": "Gd in place of La", "method": "These results are calculated by density functional theory, in the hybrid HSE06 unless a key names another functional. The film is modelled by 6 periodic cells, with no surface, which were chosen from 8 for a low energy, a wide gap and few dangling bonds. First the learned potential PET-MAD-S 1.6 quenched them from the melt at about 70 K/ps, with springs to keep hot anions from pairing. r²SCAN then aged each by keeping whichever of over 100 local disturbances lowered it, and r²SCAN+rVV10 relaxed it to zero stress. Plain r²SCAN then relaxed its atoms once more. Each site is a random La atom of a cell. The film only relaxes about the defect, and isn't melted or annealed with it, so an impurity that was there during growth may be bonded otherwise. Our plane-wave PAW DFT code relaxed each charge at fixed volume and spin, first in r²SCAN (500 eV) from distorted starts and from the neighbouring charges' structures, and then in HSE06 (450 eV) from the best of those, at Γ. Spin–orbit coupling and zero-point motion are left out. Charged cells have Kumagai and Oba's correction, and vertical levels that of Gake et al., both in our own code, with the film's dielectric constants from perturbation theory in r²SCAN, at Γ in one to three of its cells.", "known_error": "In our tests, mostly on vacancies, H and main-group guests in oxides and nitrides, a site's thermodynamic level in HSE06 moved by 0.05 eV in VASP at the same structures (root mean square), by 0.2 in a cell four times as large, and by 0.2 with 60% more starts, which moved a mean of six sites by 0.1. Most hardly moved, and a few by 1 eV or more. Those starts moved HSE06's vertical levels by 0.4 eV, and formation energies in both HSE06 and r²SCAN by 0.2, apart from two sites in Si₃N₄. Where we compared them, HSE06's gaps of such cells lay from about 1.5 eV under measured ones (SiO₂ and AlN) to about 1 over (Nb₂O₅), so whether a level near an edge is in a real film's gap isn't settled.", "check_against_measurements": "In HSE06, eleven vertical levels in amorphous oxides were 0.9 eV from measured absorption, photoemission and detrapping energies (root mean square), which misses our bar of 0.6, though an absorption also has the attraction that these leave out. The error in a change was 1.2 eV, against 2.1 for predicting none. HSE06's thermodynamic levels in two silicate glasses failed against redox potentials in melts: under 80% of pairs were in order, and changes were worse than predicting none. A melt compensates each charge and these cells don't, and the errors follow the defect's charge, by about 1 eV for each unit.", "warnings": ["Where a relaxed state has an unpaired hole on the film's anions, its spin was only tried parallel to the 4f shell's."], "definitions": "A level is the Fermi level at which two relaxed charges are equal in energy, whatever barrier lies between them. A vertical level keeps the atoms of its first charge, and has no attraction between electron and hole. Each method's edges are its own highest filled and lowest empty levels of the same cell with nothing added. They can be tail states, and they and the film's own traps can lie on the miscoordinated atoms that a fast quench leaves. U is the level at which a charge gains an electron less that at which it loses one. It is given only at sites where every carrier is on or beside the defect, and the spin on the Gd changes in both steps with no bond between anions made or broken, so its mean needn't be the difference of the mean levels. A carrier counts as spread if under about half of it lies in a sphere of 15 atoms' volume. So small a cell can't hold a shallow, hydrogen-like state. A state with no unpaired electron is spin-restricted. Each method has its own state of each charge, which is the lowest that it found, except that one with a spread carrier has to be 0.7 eV lower to count, and one with a carrier trapped elsewhere 0.5 eV. Charges that weren't tried can be lower, as the film itself can trap further carriers. A bond is any contact within 0.45 Å of the covalent radii's sum that no third atom bridges at over 80°. Formation energies have the Fermi level at the method's own valence edge, and exchange atoms with hcp Gd and double hcp La. They leave out what the glass itself gained, where undoing the defect shows a gain. If the Gd held all the change, its formal valence would be the charge plus 3. An atom's spin or share is that in its Voronoi cell.", "charges_tried": ["+1", "0", "−1"], "site": "1 of 6", "place_angstrom": [11.39, 0.55, 10.9], "bonds_of_the_La_that_was_there_in_r2scan": "O at 2.35, O at 2.43, O at 2.45, O at 2.61, O at 2.61, O at 2.63, O at 2.74 Å", "the_host_cells_atoms_by_number_of_bonds_in_r2scan": {"La": {"6": 1, "7": 9, "8": 8, "9": 2}, "O": {"2": 4, "3": 41, "4": 25}, "Si": {"4": 20}}, "structure_before_relaxing_made_from_the_r2scan_host": {"lattice_angstrom": [[11.653, -0.298, -0.091], [-0.302, 11.568, 0.179], [-0.093, 0.178, 11.72]], "positions_angstrom": {"La1": [3.05, 7.36, 1.51], "La2": [6.47, 0.7, 4.07], "La3": [3.47, 11.09, 6.94], "La4": [6.36, 5.7, 11.92], "La5": [8.95, 8.42, 9.09], "La6": [4.01, 3.7, 6.88], "La7": [3.03, 3.12, 10.58], "La8": [7.84, 4.84, 3.77], "La9": [9.63, 1.43, 6.59], "La10": [5.71, 7.01, 6.27], "La11": [9.17, 8.69, 0.76], "La12": [8.57, 8.97, 4.64], "La13": [1.83, 1.69, 4.44], "La14": [5.5, 8.92, 10.52], "La15": [0.8, 5.25, 5.15], "La16": [1.0, 9.19, 10.08], "La17": [8.25, 2.03, 0.75], "La18": [0.55, 9.43, 4.1], "La19": [9.4, 4.16, 9.6], "O20": [3.84, 5.47, 2.42], "O21": [8.76, 4.33, 6.16], "O22": [4.44, 1.96, 8.68], "O23": [2.73, 4.1, 4.5], "O24": [10.22, 10.45, 3.8], "O25": [8.05, 2.73, 8.0], "O26": [0.82, 5.03, 11.79], "O27": [10.61, 6.12, 10.33], "O28": [3.31, 9.56, 11.32], "O29": [4.71, 10.83, 9.09], "O30": [1.0, 10.98, 5.93], "O31": [3.72, 4.87, 9.14], "O32": [5.69, 11.17, 6.44], "O33": [7.97, -0.02, 8.05], "O34": [0.23, 3.85, 2.39], "O35": [10.78, 2.97, 7.98], "O36": [6.52, 0.99, 10.16], "O37": [7.56, 9.22, 2.39], "O38": [1.23, 7.6, 6.42], "O39": [7.45, 6.61, 2.19], "O40": [8.63, 6.14, 8.18], "O41": [8.06, 11.12, 5.7], "O42": [10.46, 9.49, 10.63], "O43": [6.14, 7.95, 4.11], "O44": [10.28, 7.98, 2.83], "O45": [1.17, 2.32, 9.37], "O46": [5.41, 7.98, 1.34], "O47": [3.39, 6.13, 6.46], "O48": [8.51, 0.49, 2.81], "O49": [10.4, 10.99, 7.6], "O50": [1.55, 3.96, 7.16], "O51": [1.65, 11.4, 3.25], "O52": [1.45, 2.31, 0.5], "O53": [10.66, 6.03, 1.2], "O54": [1.34, 11.13, 11.65], "O55": [3.66, 11.09, 1.59], "O56": [4.09, 11.18, 4.22], "O57": [7.81, 4.11, 11.17], "O58": [0.66, 1.55, 6.87], "O59": [7.17, 2.53, 5.49], "O60": [6.12, 1.41, 1.72], "O61": [10.69, 6.03, 6.61], "O62": [3.95, 0.71, 10.83], "O63": [10.16, -0.5, 1.01], "O64": [0.85, 6.93, 3.27], "O65": [4.82, 3.41, 0.33], "O66": [7.3, 9.07, 7.2], "O67": [8.18, 6.73, 5.61], "O68": [11.04, 1.25, 2.76], "O69": [9.22, 3.16, 2.77], "O70": [10.53, 2.89, 11.73], "O71": [5.28, 4.91, 4.62], "O72": [1.35, 10.97, 8.48], "O73": [6.67, 3.88, 2.0], "O74": [4.08, 6.75, 11.0], "O75": [11.21, 8.07, 8.29], "O76": [10.62, 8.46, 5.73], "O77": [5.19, 7.18, 8.74], "O78": [3.65, 8.7, 6.68], "O79": [7.6, 7.63, 10.94], "O80": [2.58, 7.3, 8.74], "O81": [3.49, 1.66, 5.88], "O82": [9.09, 1.1, 10.24], "O83": [4.41, 2.93, 3.01], "O84": [7.55, 10.25, 10.46], "O85": [6.26, 4.59, 7.09], "O86": [11.2, 2.86, 4.73], "O87": [2.76, 9.1, 3.09], "O88": [10.27, 5.47, 3.82], "O89": [0.98, 7.61, 11.83], "Si90": [9.04, 5.86, 6.67], "Si91": [5.41, 2.85, 1.72], "Si92": [0.38, 3.47, 0.78], "Si93": [0.31, 11.45, 7.35], "Si94": [5.01, 0.74, 9.56], "Si95": [6.53, 7.95, 2.53], "Si96": [10.01, -0.03, 2.56], "Si97": [7.11, 10.66, 6.96], "Si98": [7.39, 3.51, 6.77], "Si99": [7.89, 0.19, 9.69], "Si100": [11.33, 7.54, 6.81], "Si101": [3.9, 6.44, 9.42], "Si102": [0.68, 2.85, 7.93], "Si103": [2.75, 7.46, 7.09], "Si104": [-0.1, 6.41, 11.7], "Si105": [10.93, 6.48, 2.76], "Si106": [3.11, 10.69, 3.06], "Si107": [4.08, 4.46, 3.64], "Si108": [2.93, 11.05, 11.85], "Si109": [10.71, 2.8, 3.18], "Gd110": [11.39, 0.55, 10.9]}}, "gap_in_hse06_ev": 6.17, "gap_in_r2scan_ev": 4.92, "levels": [{"charges": "+1/0", "above_valence_edge_in_hse06_ev": 0.58, "below_conduction_edge_in_hse06_ev": 5.58, "above_valence_edge_in_r2scan_ev": -0.13, "notes_on_hse06": ["Here the spin changes on the atoms beside the Gd, and hardly on the Gd itself."]}, {"charges": "0/−1", "above_valence_edge_in_hse06_ev": 5.73, "below_conduction_edge_in_hse06_ev": 0.44, "above_valence_edge_in_r2scan_ev": 4.91}], "vertical_levels": [{"from_charge": "+1", "to_charge": "0", "above_valence_edge_in_hse06_ev": 2.25, "below_conduction_edge_in_hse06_ev": 3.92}, {"from_charge": "−1", "to_charge": "0", "above_valence_edge_in_hse06_ev": 4.45, "below_conduction_edge_in_hse06_ev": 1.71}], "states_in_hse06": [{"charge": "+1", "unpaired_electrons": 8, "carriers": "on or beside the defect", "lowest_of_the_charges_tried_at_fermi_levels": "below 0.58 eV", "formation_energy_in_r2scan_ev": 0.56, "correction_included_in_hse06_ev": 0.1, "bonds_of_the_added_Gd": "O at 2.29, O at 2.35, O at 2.38, O at 2.43, O at 2.44, O at 2.52, O at 2.70 Å", "atoms_with_most_spin": [{"atom": "Gd110", "spin": 6.99}, {"atom": "O42", "spin": 0.94, "from_the_added_atom_angstrom": 2.7, "bonds": "La at 2.52, La at 2.64, Gd at 2.70, La at 2.73 Å"}], "other_minima": [{"uncorrected_energy_over_this_in_hse06_ev": -0.19, "unpaired_electrons": 8, "carriers": "some trapped elsewhere in the film"}, {"uncorrected_energy_over_this_in_hse06_ev": 0.61, "unpaired_electrons": 8, "carriers": "some trapped elsewhere in the film"}], "unpaired_electrons_tried_in_either_method": [8], "starts": {"HSE06": 3, "r²SCAN": 10}, "largest_force_ev_per_angstrom": 0.041, "relaxed_positions_of_atoms_that_moved_over_0.15_angstrom": {"La5": [8.87, 8.1, 9.15], "La16": [1.17, 9.26, 9.95], "O26": [0.59, 5.13, 11.67], "O27": [10.33, 6.29, 10.37], "O32": [5.78, 11.02, 6.42], "O40": [8.58, 6.0, 8.15], "O42": [10.53, 9.72, 10.59], "O53": [10.57, 6.16, 1.21], "O54": [1.33, 11.24, 11.53], "O63": [10.34, -0.59, 1.01], "O66": [7.42, 8.99, 7.26], "O72": [1.47, 10.96, 8.38], "O82": [9.21, 0.99, 10.26], "O89": [0.83, 7.73, 11.72], "Si104": [-0.27, 6.54, 11.65], "Gd110": [11.44, 0.71, 11.04]}}, {"charge": "0", "unpaired_electrons": 7, "carriers": "on or beside the defect", "lowest_of_the_charges_tried_at_fermi_levels": "above 0.58 eV and below 5.73 eV", "formation_energy_in_r2scan_ev": 0.44, "bonds_of_the_added_Gd": "O at 2.27, O at 2.29, O at 2.40, O at 2.41, O at 2.43, O at 2.51, O at 3.03 Å", "atoms_with_most_spin": [{"atom": "Gd110", "spin": 6.99}], "unpaired_electrons_tried_in_either_method": [7], "starts": {"HSE06": 2, "r²SCAN": 12}, "largest_force_ev_per_angstrom": 0.028, "relaxed_positions_of_atoms_that_moved_over_0.15_angstrom": {"O54": [1.28, 11.23, 11.55], "Gd110": [11.41, 0.7, 11.03]}}, {"charge": "−1", "unpaired_electrons": 8, "carriers": "on or beside the defect", "lowest_of_the_charges_tried_at_fermi_levels": "above 5.73 eV", "formation_energy_in_r2scan_ev": 5.35, "correction_included_in_hse06_ev": 0.14, "bonds_of_the_added_Gd": "O at 2.28, O at 2.33, O at 2.45, O at 2.47, O at 2.48, O at 2.64 Å", "atoms_with_most_spin": [{"atom": "Gd110", "spin": 7.4}, {"atom": "La16", "spin": 0.16, "from_the_added_atom_angstrom": 3.6, "bonds": "O at 2.31, O at 2.39, O at 2.40, O at 2.43, O at 2.50, O at 2.74, O at 3.15 Å"}], "other_minima": [{"uncorrected_energy_over_this_in_hse06_ev": -0.11, "unpaired_electrons": 8, "carriers": "some trapped elsewhere in the film"}], "unpaired_electrons_tried_in_either_method": [8], "starts": {"HSE06": 2, "r²SCAN": 10}, "largest_force_ev_per_angstrom": 0.017, "relaxed_positions_of_atoms_that_moved_over_0.15_angstrom": {"La5": [8.85, 8.16, 9.18], "La11": [9.0, 8.7, 0.82], "La16": [0.76, 9.45, 10.09], "O27": [10.54, 5.98, 10.3], "O30": [1.09, 11.07, 5.78], "O37": [7.45, 9.27, 2.57], "O40": [8.6, 5.95, 8.19], "O42": [10.23, 8.99, 10.74], "O49": [10.46, 10.9, 7.26], "O54": [1.32, 11.29, 11.7], "O63": [10.3, -0.57, 1.02], "O72": [1.44, 10.85, 8.27], "O76": [10.73, 8.4, 5.63], "O79": [7.44, 7.58, 11.0], "O89": [0.92, 7.68, 11.7], "Gd110": [11.44, 0.75, 11.12]}}]}